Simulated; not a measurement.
{"material": "Im-3m K(110) on Pm-3m NiAl(110)", "family": "joints between two conductors", "design": {"substrate": "NiAl", "film": "K", "fit": 1}, "method": "One abrupt interface between two stoichiometric slabs in vacuum, at 0 K, with the film strained to the substrate. Indices are on the axes of each space group's standard setting. Each crystal was relaxed beforehand in r²SCAN+rVV10 in VASP. The learned potential PET-MAD ranked its faces and endings, and with D3 chose the arrangement, and but for magnetic metals and some other magnets set the film's thinning and inner displacements and each slab's far face, which DFT holds as they are. r²SCAN+rVV10 in our DFT code (PAW, 480 eV, dipole correction) relaxed up to 6 Å on each side of the interface, and the same atoms of each slab alone, for up to three pairs of endings. The values are those of the pair with the highest work of separation less the cost of its two cuts, which is the potential's less what the bare slabs gain in DFT.", "check_against_measurements": {"summary": "The works were compared with published values for 30 pairs. The 6 pairs of solid elements, whose values rest on estimated surface energies, were 0.27 J/m² off (root mean square), but the 24 of a metal on a carbide, nitride or boride, mostly measured as liquid drops and then raised by 28% (the median by which the solid metals' calculated surface energies exceed their liquids' measured surface tensions), were 1.3 J/m² too high on average, and their differences hardly beat predicting none (1.15 against 1.26 J/m²). The work functions of 41 faces, nearly all of elements, were 0.31 eV off, and 0.11 eV too low on average. Works between other compounds, and the distance, are unchecked. About a fifth of the library was added after this comparison: most of its magnets, ordered alloys and semimetals, every crystal of over 24 atoms, and those with Pr, Nd or a noble gas.", "properties": {"work of separation": {"bar": "missed, with an error in a change of 1.18 J/m², against a bar of 0.45 and 1.44 for predicting no change", "least_change_taken_as_resolved": "1.45 J/m²"}, "contact potential": {"bar": "missed, with an error in a change of 0.41 eV, against a bar of 0.30 and 0.82 for predicting no change", "least_change_taken_as_resolved": "0.45 eV"}}}, "warnings": ["Nothing tests how far the two crystals would react in time, or whether this interface could be grown. Other faces, endings or oxygen contents can give very different values."], "caution": "Some of these results are doubtful; see the notes after them.", "substrate": {"formula": "NiAl", "space_group": "Pm-3m", "lattice_lengths_A": [2.857, 2.857, 2.857], "face": "(110)", "cells_in_the_ending": 1, "outer_planes_before_relaxing": "NiAl, NiAl at 2.0 Å", "on_the_relaxed_bare_face": "each element's outermost atom lies at a depth of 0.0 Å for Al and 0.2 Å for Ni", "bare_work_function_eV": 4.9}, "film": {"formula": "K", "space_group": "Im-3m", "lattice_lengths_A": [5.304, 5.304, 5.304], "face": "(110)", "cells_in_the_ending": 1, "outer_planes_before_relaxing": "K, K at 3.8 Å", "note": "The lattice lengths are the unstrained crystal's, and the bare levels the strained film's.", "bare_work_function_eV": 2.38}, "fit": "6 cells of K(110) on 11 of NiAl(110), with [1-1-1] along [1-13], in 127.0 Å² and 156 atoms; the film is strained by +3.1% and +3.1% in the plane and −2.0% along its normal", "values": {"work_of_separation_J_per_m2": 1.01, "shortest_distance_across_A": 3.04, "contact_potential_eV": -2.52}, "standard_errors": {}, "definitions": {"work_of_separation_J_per_m2": "The energy to part the interface into two relaxed slabs, with the film still strained.", "shortest_distance_across_A": "The shortest distance between an atom of the substrate and one of the film.", "contact_potential_eV": "The film's work function less the substrate's, on the bare faces that join."}, "search": ["the learned potential PET-MAD, with D3's dispersion, relaxed 32 placings, and has a work of separation of 0.94 J/m² for this one", "NiAl ends, before relaxing and in one cell of its face, in NiAl, NiAl at 2.0 Å"], "other_endings": [], "bonding": "shortest distance across 3.04 Å (K–Ni, the film's atom first); contacts within 1.17 times their covalent radii and 0.7 Å of both atoms' shortest: K–Ni 6.3 per nm² at 3.04–3.70 Å, K–Al 9.4 per nm² at 3.50–3.75 Å", "structure": {"cell_A": [[-8.572, -4.041, 0.0], [5.714, -12.122, 0.0], [0.0, 0.0, 38.4]], "symbols": "Ni Al Ni Al Ni Al Ni Al Ni Al Ni Al Ni Al Ni Al Ni Al Ni Al Ni Al Ni Al Ni Al Ni Al Ni Al Ni Al Ni Al Ni Al Ni Al Ni Al Ni Al Ni Al Ni Al Ni Al Ni Al Ni Al Ni Al Ni Al Ni Al Ni Al Ni Al Ni Al Ni Al Ni Al Ni Al Ni Al Ni Al Ni Al Ni Al Ni Al Ni Al Ni Al Ni Al Ni Al Ni Al Ni Al Ni Al Ni Al Ni Al Ni Al Ni Al Ni Al Ni Al Ni Al Ni Al Ni Al Ni Al Ni Al Ni Al Ni Al Ni Al Ni Al Ni Al Ni Al Ni Al Ni Al K K K K K K K K K K K K K K K K K K K K K K K K", "substrate_atoms": 132, "positions_from_the_learned_potential_A": [[-5.71, -6.06, 7.18], [-4.29, -8.08, 7.04], [-5.72, -8.08, 9.16], [-4.29, -6.06, 9.1], [-5.71, -6.06, 11.13], [-4.29, -8.08, 11.14], [-5.71, -8.08, 13.15], [-4.29, -6.06, 13.14], [-5.71, -6.05, 15.11], [-4.3, -8.08, 15.18], [-5.72, -8.08, 17.16], [-4.29, -6.05, 17.2], [0.0, -14.14, 7.18], [-4.29, -4.04, 7.04], [-5.72, -4.04, 9.16], [1.43, -14.14, 9.1], [0.0, -14.14, 11.13], [-4.29, -4.04, 11.14], [-5.71, -4.04, 13.15], [1.43, -14.14, 13.14], [0.0, -14.15, 15.12], [-4.27, -4.04, 15.17], [-5.72, -4.04, 17.09], [1.42, -14.14, 17.21], [-2.86, -10.1, 7.18], [-1.43, -12.12, 7.04], [-2.86, -12.12, 9.16], [-1.43, -10.1, 9.1], [-2.86, -10.1, 11.13], [-1.43, -12.12, 11.14], [-2.85, -12.12, 13.15], [-1.43, -10.1, 13.14], [-2.86, -10.1, 15.13], [-1.43, -12.12, 15.18], [-2.87, -12.11, 17.12], [-1.42, -10.08, 17.2], [-2.86, -6.06, 7.18], [-1.43, -8.08, 7.04], [-2.86, -8.08, 9.16], [-1.43, -6.06, 9.1], [-2.86, -6.06, 11.13], [-1.43, -8.08, 11.14], [-2.86, -8.08, 13.16], [-1.43, -6.06, 13.14], [-2.86, -6.07, 15.12], [-1.42, -8.08, 15.17], [-2.86, -8.07, 17.09], [-1.42, -6.05, 17.2], [-2.86, -2.02, 7.18], [-1.43, -4.04, 7.04], [-2.86, -4.04, 9.16], [-1.43, -2.02, 9.1], [-2.86, -2.02, 11.13], [-1.43, -4.04, 11.14], [-2.86, -4.04, 13.15], [-1.43, -2.02, 13.14], [-2.86, -2.01, 15.12], [-1.44, -4.04, 15.17], [-2.86, -4.04, 17.16], [-1.42, -2.03, 17.19], [0.0, -10.1, 7.18], [1.43, -12.12, 7.04], [-0.0, -12.12, 9.16], [1.43, -10.1, 9.1], [0.0, -10.1, 11.13], [1.43, -12.12, 11.14], [-0.0, -12.12, 13.15], [1.43, -10.1, 13.14], [0.0, -10.1, 15.12], [1.42, -12.12, 15.18], [-0.01, -12.13, 17.15], [1.42, -10.11, 17.21], [0.0, -6.06, 7.18], [1.43, -8.08, 7.04], [-0.0, -8.08, 9.16], [1.43, -6.06, 9.1], [0.0, -6.06, 11.13], [1.43, -8.08, 11.14], [0.0, -8.08, 13.15], [1.43, -6.06, 13.14], [0.0, -6.05, 15.11], [1.42, -8.08, 15.18], [0.01, -8.07, 17.15], [1.44, -6.06, 17.18], [0.0, -2.02, 7.18], [1.43, -4.04, 7.04], [-0.0, -4.04, 9.16], [-7.14, -6.06, 9.1], [0.0, -2.02, 11.13], [1.43, -4.04, 11.14], [-0.0, -4.04, 13.15], [-7.14, -6.06, 13.14], [-0.0, -2.03, 15.11], [1.44, -4.04, 15.17], [0.0, -4.04, 17.08], [-7.14, -6.06, 17.19], [-2.86, -14.14, 7.18], [-7.14, -4.04, 7.04], [5.71, -12.12, 9.16], [-1.43, -14.14, 9.1], [-2.86, -14.14, 11.13], [-7.14, -4.04, 11.14], [5.71, -12.12, 13.15], [-1.43, -14.14, 13.14], [-2.86, -14.14, 15.13], [-7.16, -4.04, 15.17], [-0.0, -0.0, 17.15], [-1.44, -14.15, 17.19], [2.86, -10.1, 7.18], [4.29, -12.12, 7.04], [2.86, -12.12, 9.16], [4.28, -10.1, 9.1], [2.86, -10.1, 11.13], [4.29, -12.12, 11.14], [2.86, -12.12, 13.16], [4.28, -10.1, 13.14], [2.86, -10.1, 15.13], [4.29, -12.12, 15.18], [2.86, -12.13, 17.1], [4.29, -10.1, 17.24], [-5.71, -10.1, 7.18], [-4.29, -12.12, 7.04], [2.86, -8.08, 9.16], [-4.29, -10.1, 9.1], [-5.71, -10.1, 11.13], [-4.29, -12.12, 11.14], [2.86, -8.08, 13.15], [-4.28, -10.1, 13.14], [-5.7, -10.11, 15.12], [-4.28, -12.12, 15.16], [2.87, -8.09, 17.1], [-4.29, -10.09, 17.25], [-0.42, -2.85, 31.36], [-2.81, -1.5, 27.69], [-0.35, -2.65, 24.07], [3.12, -12.51, 20.13], [0.05, -7.57, 31.36], [-2.33, -6.22, 27.69], [-0.14, -7.55, 23.97], [-2.91, -7.69, 20.12], [0.53, -12.28, 31.36], [-1.85, -10.93, 27.69], [0.57, -12.35, 24.03], [-1.89, -12.01, 20.12], [-4.71, -4.87, 31.36], [-7.09, -3.52, 27.69], [-4.53, -4.93, 24.12], [-6.05, -4.02, 20.12], [-4.23, -9.59, 31.36], [1.96, -4.2, 27.69], [-4.46, -9.71, 23.87], [0.4, -4.19, 20.09], [4.82, -10.26, 31.36], [2.43, -8.91, 27.69], [-3.67, -14.28, 23.87], [2.29, -8.15, 20.1]], "relaxed_positions_A": [[-5.71, -6.06, 7.18], [-4.29, -8.08, 7.04], [-5.72, -8.08, 9.16], [-4.29, -6.06, 9.1], [-5.71, -6.06, 11.13], [-4.29, -8.08, 11.14], [-5.71, -8.08, 13.16], [-4.28, -6.06, 13.15], [-5.72, -6.06, 15.16], [-4.3, -8.08, 15.19], [-5.71, -8.08, 17.15], [-4.3, -6.05, 17.24], [0.0, -14.14, 7.18], [-4.29, -4.04, 7.04], [-5.72, -4.04, 9.16], [1.43, -14.14, 9.1], [0.0, -14.14, 11.13], [-4.29, -4.04, 11.14], [-5.72, -4.04, 13.17], [1.43, -14.14, 13.15], [0.0, -14.15, 15.16], [-4.27, -4.04, 15.18], [-5.71, -4.04, 17.08], [1.42, -14.14, 17.26], [-2.86, -10.1, 7.18], [-1.43, -12.12, 7.04], [-2.86, -12.12, 9.16], [-1.43, -10.1, 9.1], [-2.86, -10.1, 11.13], [-1.43, -12.12, 11.14], [-2.85, -12.12, 13.17], [-1.43, -10.1, 13.16], [-2.86, -10.1, 15.17], [-1.43, -12.12, 15.19], [-2.87, -12.12, 17.12], [-1.43, -10.09, 17.23], [-2.86, -6.06, 7.18], [-1.43, -8.08, 7.04], [-2.86, -8.08, 9.16], [-1.43, -6.06, 9.1], [-2.86, -6.06, 11.13], [-1.43, -8.08, 11.14], [-2.86, -8.08, 13.17], [-1.43, -6.06, 13.15], [-2.86, -6.07, 15.17], [-1.42, -8.08, 15.19], [-2.86, -8.07, 17.09], [-1.42, -6.06, 17.24], [-2.86, -2.02, 7.18], [-1.43, -4.04, 7.04], [-2.86, -4.04, 9.16], [-1.43, -2.02, 9.1], [-2.86, -2.02, 11.13], [-1.43, -4.04, 11.14], [-2.86, -4.04, 13.16], [-1.43, -2.02, 13.15], [-2.86, -2.01, 15.17], [-1.44, -4.04, 15.18], [-2.86, -4.04, 17.14], [-1.42, -2.03, 17.23], [0.0, -10.1, 7.18], [1.43, -12.12, 7.04], [-0.0, -12.12, 9.16], [1.43, -10.1, 9.1], [0.0, -10.1, 11.13], [1.43, -12.12, 11.14], [-0.0, -12.12, 13.17], [1.43, -10.1, 13.16], [0.0, -10.1, 15.17], [1.42, -12.12, 15.19], [-0.0, -12.12, 17.14], [1.43, -10.12, 17.25], [0.0, -6.06, 7.18], [1.43, -8.08, 7.04], [-0.0, -8.08, 9.16], [1.43, -6.06, 9.1], [0.0, -6.06, 11.13], [1.43, -8.08, 11.14], [0.0, -8.08, 13.17], [1.43, -6.06, 13.15], [0.0, -6.06, 15.16], [1.42, -8.08, 15.19], [0.01, -8.08, 17.15], [1.43, -6.06, 17.22], [0.0, -2.02, 7.18], [1.43, -4.04, 7.04], [-0.0, -4.04, 9.16], [-7.14, -6.06, 9.1], [0.0, -2.02, 11.13], [1.43, -4.04, 11.14], [0.0, -4.04, 13.17], [-7.14, -6.06, 13.15], [0.0, -2.03, 15.16], [1.44, -4.04, 15.18], [0.0, -4.04, 17.08], [-7.14, -6.06, 17.23], [-2.86, -14.14, 7.18], [-7.14, -4.04, 7.04], [5.71, -12.12, 9.16], [-1.43, -14.14, 9.1], [-2.86, -14.14, 11.13], [-7.14, -4.04, 11.14], [5.71, -12.12, 13.17], [-1.43, -14.14, 13.16], [-2.87, -14.14, 15.17], [-7.16, -4.04, 15.18], [-0.0, -0.0, 17.15], [-1.43, -14.15, 17.22], [2.86, -10.1, 7.18], [4.29, -12.12, 7.04], [2.86, -12.12, 9.16], [4.28, -10.1, 9.1], [2.86, -10.1, 11.13], [4.29, -12.12, 11.14], [2.86, -12.12, 13.17], [4.29, -10.1, 13.15], [2.86, -10.1, 15.17], [4.3, -12.12, 15.19], [2.86, -12.13, 17.1], [4.29, -10.1, 17.28], [-5.71, -10.1, 7.18], [-4.29, -12.12, 7.04], [2.86, -8.08, 9.16], [-4.29, -10.1, 9.1], [-5.71, -10.1, 11.13], [-4.29, -12.12, 11.14], [2.86, -8.08, 13.17], [-4.29, -10.1, 13.15], [-5.7, -10.11, 15.17], [-4.28, -12.12, 15.18], [2.87, -8.09, 17.1], [-4.28, -10.1, 17.28], [-0.42, -2.84, 31.39], [-2.81, -1.49, 27.72], [-0.36, -2.68, 24.14], [3.16, -12.47, 20.13], [0.05, -7.56, 31.39], [-2.33, -6.21, 27.72], [-0.15, -7.6, 24.06], [-2.97, -7.74, 20.12], [0.53, -12.27, 31.39], [-1.85, -10.92, 27.72], [0.58, -12.28, 24.08], [-1.8, -12.02, 20.12], [-4.71, -4.86, 31.39], [-7.09, -3.51, 27.72], [-4.53, -4.9, 24.12], [-6.02, -4.03, 20.1], [-4.23, -9.58, 31.39], [1.96, -4.19, 27.72], [-4.47, -9.68, 23.99], [0.35, -4.12, 20.09], [4.81, -10.25, 31.39], [2.43, -8.9, 27.72], [-3.68, -14.26, 23.97], [2.21, -8.13, 20.12]], "largest_force_eV_per_A": 0.02}, "notes_on_the_results": {"warnings": ["The joined cell has rearranged, moving an atom of K in K by 1.7 Å, and another search could end elsewhere."]}, "run_times": ["structure search with the learned potential PET-MAD and D3 (156 atoms): 258 s on 16 vCPUs (AMD EPYC).", "r²SCAN+rVV10 relaxation of a slab in our DFT code, 2 runs (132 to 156 atoms): 91 to 549 s each on 16 vCPUs (AMD EPYC, Intel Xeon).", "r²SCAN+rVV10 single point of a slab in our DFT code, 2 runs (132 to 156 atoms): 98 to 734 s each on 16 vCPUs (AMD EPYC).", "r²SCAN+rVV10 relaxation of a slab in our DFT code (24 atoms): 31 s on 16 vCPUs (AMD EPYC).", "r²SCAN+rVV10 single point of a slab in our DFT code (24 atoms): 103 s on 16 vCPUs (AMD EPYC)."]}